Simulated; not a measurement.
{"formula": "RaWF6", "space_group": "C2/m", "property": "Bader charges", "method": {"name": "r²SCAN+U (U = 3 eV on W), with Bader's analysis of the density", "program": "our DFT code", "known_error": "In our tests on over 100 crystals, our DFT code's and VASP's mean charges of an element differed by 0.01 e in the median, and by about 0.3 e at most, in perchlorates, where our DFT code's match a calculation with all the electrons."}, "notes": ["A Bader charge is not an oxidation state: in a salt it's usually smaller, and in an alloy it also counts how the atoms share the space.", "Our own script averages the atoms' charges, and gives any maximum of the density on a bond between two like atoms of a non-metal or metalloid to those atoms.", "The values leave out spin–orbit coupling.", "The remaining notes are on the crystal's structure and ground state.", "Rough estimates, from structures that learned potentials relaxed, put some other structures of this formula higher, and DFT didn't calculate them.", "Nearly all the compounds of Ra from which the hull is built are copies of like elements' compounds, so a missing competing phase is likelier than usual.", "The gap in r²SCAN+U may be too narrow, but a U on Mo or W can also open a gap in a crystal that is really a metal.", "The magnetic orders were compared without spin–orbit coupling, which is strong on W, and can change which is lowest.", "r²SCAN+U can choose the wrong magnetic order, or give one to a crystal that really has none.", "With a U, an order of the d orbitals can distort a crystal far more than it really does."], "caution": "The crystal's structure or ground state is in some doubt; see the notes after the results.", "values": {"mean_charges_e": {"Ra": 1.82, "W": 2.74, "F": -0.76}, "mean_basin_volumes_Å3": {"Ra": 26.8, "W": 11.6, "F": 14.8}}, "structure": {"cell": {"a": 6.851, "b": 7.748, "c": 4.894, "beta": 101.12}, "sites": [["Ra", "2a", 0, 0, 0], ["W", "2d", 0, 0.5, 0.5], ["F", "4i", 0.2164, 0, 0.5663], ["F", "8j", 0.1045, 0.3256, 0.7786]], "relaxed_in": "r²SCAN+U (U = 3 eV on W)", "starting_structure": "a guess, made by putting other elements into another crystal's structure, with its cell estimated from like compounds, by learned potentials and a fit to DFT's volumes"}, "ground_state": {"method": "r²SCAN+U", "program": "our DFT code", "energy_above_hull_meV_per_atom": 0, "magnetic_order": "ferromagnetic", "kind_of_order_is_decided_in_this_method": false}, "notes_on_the_results": {"notes": ["The remaining notes are on the crystal's structure and ground state.", "The crystal's relaxation began in space group R-3m with 8 atoms in the primitive cell, and didn't keep that symmetry.", "The magnetic order is undecided, since the lowest states are too close to rank with confidence."]}, "run_times": {"this_property": ["Our DFT code, r²SCAN+U single point with Bader charges (8 atoms, 324 k-points, spin-polarised): 21 s on 16 vCPUs (AMD EPYC)."]}}